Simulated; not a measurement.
{"formula": "K3Ta2AsSe11", "space_group": "Cc", "property": "electric field gradients and quadrupole couplings", "method": {"name": "r²SCAN+rVV10", "program": "dft", "known_error": "In our tests on 74 crystals, 83 quadrupole couplings of various elements lay typically 10% from the measured ones, and within 25% four times in five, though small ones can be far off."}, "notes": ["The gradients are for atoms at rest. Vzz is the tensor's principal value of largest size. A coupling is the size of eQVzz/h, for the isotope's tabulated quadrupole moment Q (Stone, IAEA, INDC(NDS)-0833, 2021). A site's number counts its element's sites in the structure's order.", "Spin–orbit coupling is left out, which can move the gradients at and beside Ta. In our tests it moved some heavy elements' by next to nothing, and Bi's in Bi₂Se₃ by over half.", "The remaining notes are on the crystal's structure and ground state.", "The gap in r²SCAN+rVV10 is typically 20 to 30% too narrow, by our tests."], "structure": {"cell": {"a": 14.902, "b": 12.882, "c": 9.946, "beta": 100.61}, "sites": [["K", "4a", 0, 0.0674, 0], ["K", "4a", 0.1174, 0.417, 0.7547], ["K", "4a", 0.2431, 0.0751, 0.6626], ["Ta", "4a", 0.1988, 0.2286, 0.2728], ["Ta", "4a", 0.3832, 0.2921, 0.0878], ["As", "4a", 0.4604, 0.1495, 0.8173], ["Se", "4a", 0.0372, 0.1703, 0.6742], ["Se", "4a", 0.087, 0.3117, 0.0724], ["Se", "4a", 0.1174, 0.3497, 0.4268], ["Se", "4a", 0.1271, 0.076, 0.3299], ["Se", "4a", 0.2031, 0.2019, 0.0127], ["Se", "4a", 0.2986, 0.4656, 0.0264], ["Se", "4a", 0.3078, 0.4062, 0.2521], ["Se", "4a", 0.332, 0.248, 0.4838], ["Se", "4a", 0.3683, 0.1554, 0.2945], ["Se", "4a", 0.3915, 0.3159, 0.8284], ["Se", "4a", 0.395, 0.0922, 0.0123]], "relaxed_in": "r²SCAN+rVV10", "starting_structure": "a measured one from the Crystallography Open Database"}, "values": {"sites": {"K1": {"Vzz_1e21_V_per_m2": 0.47, "asymmetry": 0.18, "isotope": "39K", "quadrupole_coupling_size_MHz": 0.689, "highest_NQR_line_MHz": 0.346}, "K2": {"Vzz_1e21_V_per_m2": -1.73, "asymmetry": 0.66, "isotope": "39K", "quadrupole_coupling_size_MHz": 2.52, "highest_NQR_line_MHz": 1.35}, "K3": {"Vzz_1e21_V_per_m2": -1.68, "asymmetry": 0.61, "isotope": "39K", "quadrupole_coupling_size_MHz": 2.45, "highest_NQR_line_MHz": 1.3}, "Ta1": {"Vzz_1e21_V_per_m2": -6.06, "asymmetry": 0.66, "isotope": "181Ta", "quadrupole_coupling_size_MHz": 465, "highest_NQR_line_MHz": 95.0}, "Ta2": {"Vzz_1e21_V_per_m2": 8.29, "asymmetry": 0.68, "isotope": "181Ta", "quadrupole_coupling_size_MHz": 636, "highest_NQR_line_MHz": 130}, "As": {"Vzz_1e21_V_per_m2": -17.1, "asymmetry": 0.57, "Vzz_axis": "at 56° to its shortest bond (to Se)", "isotope": "75As", "quadrupole_coupling_size_MHz": 128, "highest_NQR_line_MHz": 67.6}, "Se1": {"Vzz_1e21_V_per_m2": -7.42, "asymmetry": 0.55}, "Se2": {"Vzz_1e21_V_per_m2": 49.0, "asymmetry": 0.51}, "Se3": {"Vzz_1e21_V_per_m2": 36.5, "asymmetry": 0.71}, "Se4": {"Vzz_1e21_V_per_m2": -7.77, "asymmetry": 0.24}, "Se5": {"Vzz_1e21_V_per_m2": 47.9, "asymmetry": 0.35}, "Se6": {"Vzz_1e21_V_per_m2": 46.3, "asymmetry": 0.65}, "Se7": {"Vzz_1e21_V_per_m2": 43.6, "asymmetry": 0.46}, "Se8": {"Vzz_1e21_V_per_m2": 48.4, "asymmetry": 0.57}, "Se9": {"Vzz_1e21_V_per_m2": 43.1, "asymmetry": 0.25}, "Se10": {"Vzz_1e21_V_per_m2": 35.6, "asymmetry": 0.51}, "Se11": {"Vzz_1e21_V_per_m2": 32.9, "asymmetry": 0.59}}}, "ground_state": {"method": "r²SCAN+rVV10", "program": "dft", "energy_above_hull_meV_per_atom": 0, "magnetic_order": "none"}, "notes_on_the_results": {"notes": ["By Löwdin's projections, As's p orbital along the axis of Vzz holds 1.19 electrons, and the two across it 0.88 each on average. These counts move charge from anions to cations, so they compare only between sites with like neighbours, and to about 0.03 electron. In our tests such counts followed large changes of a gradient, but not always those of about 10%."]}, "run_times": {"this_property": ["r²SCAN+rVV10 single point with electric field gradients (34 atoms, 45 k-points): 87 s on 16 vCPUs (Intel Xeon).", "r²SCAN+rVV10 single point (34 atoms, 45 k-points): 59 s on 16 vCPUs (AMD EPYC).", "Together these used 39 vCPU-minutes."]}}